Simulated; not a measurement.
{"formula": "CoC4N2H4Cl2", "space_group": "Cmmm", "property": "effective masses", "method": {"name": "r²SCAN+rVV10 without spin–orbit coupling or phonons, as the bare bands' conductivity masses, averaged over each edge's carriers at 300 K", "program": "The DFT code and BoltzTraP2 26.3.1", "known_error": "We have no test on magnets or on bands as narrow as its holes', whose masses depend strongly on the functional, and whose real carriers often hop as small polarons."}, "notes": ["The layers lie in the ac plane.", "A carrier's mass is the harmonic mean over directions.", "The distance to the next band is the least at one k-point, among the states within 0.1 eV of the edge.", "The masses are averaged over magnetic domains.", "The moments are held in their order, which a real crystal may have lost at 300 K. Another order, even of nearly the same energy, can halve or double a heavy mass.", "Values are capped at 50 mₑ. A heavier mass is only rough, and the interpolation's noise can make it far too light.", "The remaining notes are on the crystal's structure and ground state.", "Without a U, the gap in r²SCAN+rVV10 of a compound with moments on an open d shell can be several times too narrow.", "r²SCAN+rVV10 can choose the wrong magnetic order, or give one to a crystal that really has none."], "caution": "Some of these results are doubtful; see the notes after them.", "structure": {"cell": {"a": 6.994, "b": 12.016, "c": 3.491}, "sites": [["Co", "2a", 0, 0, 0], ["C", "8p", 0.0989, 0.4051, 0], ["N", "4g", 0.3011, 0, 0], ["H", "8p", 0.178, 0.328, 0], ["Cl", "4j", 0, 0.1422, 0.5]], "relaxed_in": "r²SCAN+rVV10", "starting_structure": "a measured one from the Crystallography Open Database"}, "values": {"electron_mass_mₑ": 1.9, "electron_masses_by_direction_mₑ": {"along c": 1.8, "along a": 1.9, "along b": 2.0}, "electron_mass_within_layers_mₑ": 1.9, "electron_density_of_states_mass_mₑ": 1.6, "effective_density_of_conduction_states_at_300_K_per_cm3": 5.2e+19, "distance_to_the_next_conduction_band_of_its_spin_eV": 0.06, "hole_mass_mₑ": 19, "hole_masses_by_direction_mₑ": {"along c": 7.3, "along b": "over 50", "along a": "over 50"}, "hole_mass_within_layers_mₑ": 14, "hole_density_of_states_mass_mₑ": 13, "effective_density_of_valence_states_at_300_K_per_cm3": 1.2e+21, "distance_to_the_next_valence_band_of_its_spin_eV": 0.0}, "ground_state": {"method": "r²SCAN+rVV10", "program": "dft", "energy_above_hull_meV_per_atom": 182, "magnetic_order": "antiferromagnetic"}, "notes_on_the_results": {"notes": ["Holes: 7.34 mₑ along c, 71 along b and 99 along a, with a harmonic mean of 18.7. Within the layers the mass runs from 7.34 mₑ along c to 99 along a, with a harmonic mean of 13.7, or 12.8 with the heavier counted as 50. Their density-of-states mass, with all bands and valleys, is 13.1 mₑ. At the edge's own wavevector, the next band of its spin lies 0.10 eV lower. Among the states within 0.1 eV of the edge, that vertical distance falls to zero.", "HSE06 puts a band edge in another valley, so the masses may differ from these.", "The gap of these bands, 1.53 eV, is well under HSE06's, 2.92, but HSE06 can overstate the gaps of such compounds, so either may be the nearer.", "The magnetic cell is twice as large as the crystal's primitive cell. That folds the bands, so the next band can be the same one, brought from another wavevector.", "The remaining notes are on the crystal's structure and ground state.", "In its magnetic order, a distortion strains the crystal by up to 0.4% and shifts atoms by up to 0.02 Å, which is averaged out in the structure that is given."]}, "run_times": {"this_property": ["r²SCAN+rVV10 single point with band energies, 6 runs (26 atoms, 128 k-points, spin-polarised): from 18 s (bands at 12 k-points) to 42 s (bands at 320 k-points) on 16 vCPUs (AMD EPYC), summing to 3.1 min.", "BoltzTraP2, band interpolation and Boltzmann transport (26 atoms, 14 bands, 497 irreducible k-points): 35 s on 4 vCPUs (AMD EPYC).", "Together these used 51 vCPU-minutes."]}}